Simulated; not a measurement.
{"material": "Hf0.5Zr0.5O2 with Gd on 12.5% of the cation sites and F on 6.25% of the anion sites, stress-free", "series": ["Hf0.5Zr0.5O2 with 4 X on cation sites and 4 F on anion sites, in a cell of 32 formula units, stress-free: the element X changes", "Hf0.5Zr0.5O2 with n Gd on cation sites and n F on anion sites, in a cell of 32 formula units, stress-free: the number n changes", "Fluorite oxides with 4 Gd on cation sites and 4 F on anion sites, in a cell of 32 formula units, stress-free: the host changes"], "method": "Plane-wave PAW DFT in our DFT code, with static nuclei, in a neutral periodic cell of 32 formula units, Hf14Zr14Gd4O60F4. Structures were searched with the learned potential PET-MAD, which also proposed the steps, and relaxed on r²SCAN+rVV10's forces at the k-point (¼, ¼, ¼). Values in r²SCAN, PBEsol and LDA are each relaxed again in that functional, on its own lattice, and HSE06's are single points on the r²SCAN+rVV10 structures. Energies, gaps and charges are taken on four k-points that include Γ, after a search for lower electronic states, which also tries spin in the main method, and in the others if the gap is narrow. A gap is between the last filled and the first empty level there, a defect's included. The smooth cutoff is centred at 570 eV, or 510 eV in HSE06. The cell's edges are free and its angles held, but for the monoclinic phase's own. The polar phase's long axis is a, its polar and spacer layers alternate along b, and its polar axis is c. Space groups are those of the pure oxides. Each phase was tested for a plateau by relaxing its atoms further, towards 0.001 eV/Å, and then its cell if they moved, and any fall of over 0.5 meV per formula unit was kept. The cations are in one fixed quasi-random arrangement. The 4f shell of Gd is held in the core. Coordinations are Hoppe's effective ones, with their weighted bond lengths. PET-MAD tried each compensating vacancy or guest anion on each site in turn, separately in each stress-free phase. The search for the tetragonal phase leans against forms in which Hf and Zr lose their eighth bond, and of two searches for a sevenfold phase, one that keeps it whole is preferred to one that half collapses. Two cells' levels are lined up by the mean electrostatic potential at their O atoms. There is no vibrational, surface or interface energy.", "known_errors": ["The checks against measurements give mean differences, for r²SCAN+rVV10 unless another method is named. Our marks were set beforehand. A value's is in brackets, and changes between compositions or stresses have to be within 50% of their size, with 80% going the right way.", "The polar phase's lattice constants, against measured ones of HfO2 with Ce, Y or Zr and of ZrO2: 0.6% off on 16 values (mark 1%). This met our marks.", "The HSE06 gap, against a film of Hf0.5Zr0.5O2: 6% too high on 1 value (mark 10%). This met our marks.", "The tetragonal phase's energy over the monoclinic's at 0 K, against the heats of that change in hot HfO2 and ZrO2: 28% too high on 2 values (mark 30%); the change is 98% off. This missed our marks.", "Whether the dopants with which one lab found a high remanent polarisation (Y, La, Sr, Ba, Nd, Sm and Er) favour polar over monoclinic HfO2, at 6.25%, more than those with a low one (Al, Ga, In, Mg, Co and Ni): 42 of 42 pairs go the right way. This met our marks. The order within either group wasn't tested.", "Which way HfO2's phases move with more Y, Sr, Ba, Mg or Ce, against experiment: 5 of 6 go the right way. This met our marks. The wrong one is Mg's.", "Other dopants weren't checked, nor the effects of vacancies or strain.", "VASP's r²SCAN+rVV10 differs by 6% on 23 energies (of 36 meV per formula unit on average).", "In undoped crystals, on 33 energies (of 47 meV per formula unit on average), the differences from the RPA are 6% for r²SCAN+rVV10, 33% for r²SCAN, 13% for PBEsol, 35% for LDA and 50% for HSE06.", "A doped cell's stress-free phases are searched twice, the second time harder. So a lower form may remain.", "Another quasi-random arrangement of the dopants changed 84 energies between phases by 24% on average, and 28 meV per formula unit at most."], "energy_over_the_polar_phase_meV_per_formula_unit": {"monoclinic (P2₁/c)": {"r²SCAN+rVV10": -26.5, "r²SCAN": -43.5, "PBEsol": -45.0, "LDA": -31.7, "HSE06": -55.6, "methods_agree_on_the_sign": "yes"}, "antipolar orthorhombic (Pbca)": {"r²SCAN+rVV10": -12.4, "r²SCAN": -9.3, "PBEsol": -10.4, "LDA": -11.3, "HSE06": -7.1, "methods_agree_on_the_sign": "yes"}, "tetragonal (P4₂/nmc)": {"r²SCAN+rVV10": 29.5, "r²SCAN": 33.6, "PBEsol": 27.1, "LDA": 13.3, "HSE06": 31.8, "methods_agree_on_the_sign": "yes"}}, "lowest_of_these": {"r²SCAN+rVV10": "monoclinic", "r²SCAN": "monoclinic", "PBEsol": "monoclinic", "LDA": "monoclinic", "HSE06": "monoclinic"}, "r²SCAN+rVV10_over_the_polar_phase_in_two_other_quasi_random_arrangements_searched_once_meV_per_formula_unit": [{"monoclinic": -16.9, "antipolar": -13.8, "tetragonal": 31.2}, {"monoclinic": -18.4, "antipolar": -7.9, "tetragonal": 41.1}], "changes": {"from": "Hf0.5Zr0.5O2, stress-free", "the monoclinic (P2₁/c) phase's energy over the polar phase's, in meV per formula unit": {"r²SCAN+rVV10": 12.4, "r²SCAN": 12.2, "PBEsol": 11.4, "LDA": 12.5, "HSE06": 10.0, "methods_agree_on_the_sign": "yes"}, "the antipolar orthorhombic (Pbca) phase's energy over the polar phase's, in meV per formula unit": {"r²SCAN+rVV10": 4.4, "r²SCAN": 3.7, "PBEsol": 3.6, "LDA": 4.6, "HSE06": 3.4, "methods_agree_on_the_sign": "yes"}, "the tetragonal (P4₂/nmc) phase's energy over the polar phase's, in meV per formula unit": {"r²SCAN+rVV10": -24.4, "r²SCAN": -22.8, "PBEsol": -23.4, "LDA": -25.9, "HSE06": -22.4, "methods_agree_on_the_sign": "yes"}, "the polar phase's gap, in eV": {"r²SCAN+rVV10": -0.03, "r²SCAN": -0.03, "PBEsol": -0.01, "LDA": -0.02, "HSE06": -0.03, "methods_agree_on_the_sign": "too close to tell"}, "the polar phase's last filled and first empty levels, in eV": {"HSE06": [-0.07, -0.1]}}, "phases": {"polar orthorhombic (Pca2₁)": {"search": "PET-MAD relaxed 251 starts, of which 251 kept this phase, and r²SCAN+rVV10 refined 18.", "r²SCAN+rVV10": {"a_b_c_A": [5.291, 5.091, 5.129], "volume_per_cation_site_A3": 34.53, "by_element": {"Gd": {"coordination": 6.9, "bond_A": 2.295, "bader_charge_e": 2.22}, "Hf": {"coordination": 6.7, "bond_A": 2.134, "bader_charge_e": 2.73}, "Zr": {"coordination": 6.7, "bond_A": 2.146, "bader_charge_e": 2.69}, "O": {"coordination": 3.4, "bond_A": 2.148, "bader_charge_e": -1.36}, "F": {"coordination": 2.9, "bond_A": 2.227, "bader_charge_e": -0.82}}, "mean_anion_shifts_from_fluorite_A": {"tetragonal_along_a": 0.347, "polar_along_c": 0.278, "antipolar_along_c": 0.279}, "rms_shift_from_the_pure_phase_A": 0.11}, "r²SCAN": {"a_b_c_A": [5.306, 5.103, 5.144]}, "PBEsol": {"a_b_c_A": [5.281, 5.085, 5.121]}, "LDA": {"a_b_c_A": [5.233, 5.046, 5.078]}, "gap_eV": {"r²SCAN+rVV10": 4.55, "r²SCAN": 4.55, "PBEsol": 4.02, "LDA": 4.03, "HSE06": 5.69}, "lowest_sites_found": [{"what": "F", "bonded_sites": ["Gd", "Hf", "Hf"], "nearest_dopant_A": 2.0}, {"what": "F", "bonded_sites": ["Gd", "Hf", "Zr"], "nearest_dopant_A": 2.2}, {"what": "F", "bonded_sites": ["Hf", "Zr", "Zr"], "nearest_dopant_A": 4.4}, {"what": "F", "bonded_sites": ["Gd", "Hf", "Zr"], "nearest_dopant_A": 2.0}]}, "monoclinic (P2₁/c)": {"search": "PET-MAD relaxed 251 starts, of which 251 kept this phase, and r²SCAN+rVV10 refined 18.", "r²SCAN+rVV10": {"a_b_c_A": [5.331, 5.181, 5.238], "angles_deg": [90.0, 90.0, 99.0], "volume_per_cation_site_A3": 35.73, "by_element": {"Gd": {"coordination": 6.8, "bond_A": 2.281, "bader_charge_e": 2.21}, "Hf": {"coordination": 6.7, "bond_A": 2.131, "bader_charge_e": 2.72}, "Zr": {"coordination": 6.6, "bond_A": 2.141, "bader_charge_e": 2.68}, "O": {"coordination": 3.4, "bond_A": 2.146, "bader_charge_e": -1.36}, "F": {"coordination": 2.8, "bond_A": 2.216, "bader_charge_e": -0.81}}}, "r²SCAN": {"a_b_c_A": [5.367, 5.205, 5.234], "angles_deg": [90.0, 90.0, 99.2]}, "PBEsol": {"a_b_c_A": [5.336, 5.183, 5.224], "angles_deg": [90.0, 90.0, 99.4]}, "LDA": {"a_b_c_A": [5.28, 5.137, 5.188], "angles_deg": [90.0, 90.0, 99.4]}, "gap_eV": {"r²SCAN+rVV10": 4.44, "r²SCAN": 4.47, "PBEsol": 3.9, "LDA": 3.89, "HSE06": 5.55}, "last_filled_and_first_empty_levels'_shifts_from_the_polar_phase_eV": {"HSE06": [0.01, -0.13]}, "lowest_sites_found": [{"what": "F", "bonded_sites": ["Gd", "Hf", "Zr"], "nearest_dopant_A": 2.1}, {"what": "F", "bonded_sites": ["Gd", "Hf", "Zr"], "nearest_dopant_A": 2.1}, {"what": "F", "bonded_sites": ["Gd", "Zr", "Zr"], "nearest_dopant_A": 2.1}, {"what": "F", "bonded_sites": ["Gd", "Hf", "Zr"], "nearest_dopant_A": 2.1}]}, "antipolar orthorhombic (Pbca)": {"search": "PET-MAD relaxed 251 starts, of which 251 kept this phase, and r²SCAN+rVV10 refined 18.", "r²SCAN+rVV10": {"a_b_c_A": [5.277, 5.072, 5.13], "volume_per_cation_site_A3": 34.32, "by_element": {"Gd": {"coordination": 6.9, "bond_A": 2.289, "bader_charge_e": 2.22}, "Hf": {"coordination": 6.8, "bond_A": 2.137, "bader_charge_e": 2.73}, "Zr": {"coordination": 6.7, "bond_A": 2.149, "bader_charge_e": 2.69}, "O": {"coordination": 3.4, "bond_A": 2.149, "bader_charge_e": -1.36}, "F": {"coordination": 2.9, "bond_A": 2.246, "bader_charge_e": -0.82}}}, "r²SCAN": {"a_b_c_A": [5.287, 5.087, 5.146]}, "PBEsol": {"a_b_c_A": [5.268, 5.066, 5.123]}, "LDA": {"a_b_c_A": [5.226, 5.025, 5.078]}, "gap_eV": {"r²SCAN+rVV10": 4.47, "r²SCAN": 4.47, "PBEsol": 3.94, "LDA": 3.95, "HSE06": 5.62}, "last_filled_and_first_empty_levels'_shifts_from_the_polar_phase_eV": {"HSE06": [-0.04, -0.12]}, "lowest_sites_found": [{"what": "F", "bonded_sites": ["Gd", "Zr", "Zr"], "nearest_dopant_A": 2.1}, {"what": "F", "bonded_sites": ["Gd", "Zr", "Zr"], "nearest_dopant_A": 2.1}, {"what": "F", "bonded_sites": ["Gd", "Hf", "Zr"], "nearest_dopant_A": 2.1}, {"what": "F", "bonded_sites": ["Gd", "Hf", "Hf"], "nearest_dopant_A": 2.0}]}, "tetragonal (P4₂/nmc)": {"search": "PET-MAD relaxed 259 starts, of which 251 kept this phase, and r²SCAN+rVV10 refined 18.", "r²SCAN+rVV10": {"a_b_c_A": [5.204, 5.119, 5.134], "volume_per_cation_site_A3": 34.2, "by_element": {"Gd": {"coordination": 7.6, "bond_A": 2.34, "bader_charge_e": 2.22}, "Hf": {"coordination": 6.6, "bond_A": 2.135, "bader_charge_e": 2.73}, "Zr": {"coordination": 6.9, "bond_A": 2.16, "bader_charge_e": 2.7}, "O": {"coordination": 3.4, "bond_A": 2.162, "bader_charge_e": -1.36}, "F": {"coordination": 2.6, "bond_A": 2.209, "bader_charge_e": -0.81}}, "rms_shift_from_the_pure_phase_A": 0.21, "share_of_Hf_and_Zr_with_eight_bonds_of_those_that_vacancies_allow": 0.82}, "r²SCAN": {"a_b_c_A": [5.232, 5.131, 5.144]}, "PBEsol": {"a_b_c_A": [5.195, 5.111, 5.123]}, "LDA": {"a_b_c_A": [5.127, 5.068, 5.087]}, "gap_eV": {"r²SCAN+rVV10": 4.57, "r²SCAN": 4.62, "PBEsol": 4.08, "LDA": 4.01, "HSE06": 5.73}, "last_filled_and_first_empty_levels'_shifts_from_the_polar_phase_eV": {"HSE06": [-0.06, -0.02]}, "lowest_sites_found": [{"what": "F", "bonded_sites": ["Gd", "Hf", "Zr", "Zr"], "nearest_dopant_A": 2.1}, {"what": "F", "bonded_sites": ["Hf", "Hf", "Hf", "Zr"], "nearest_dopant_A": 4.2}, {"what": "F", "bonded_sites": ["Hf", "Zr", "Zr", "Zr"], "nearest_dopant_A": 4.1}, {"what": "F", "bonded_sites": ["Hf", "Hf", "Zr", "Zr"], "nearest_dopant_A": 4.2}]}, "non-polar orthorhombic (Pbcn)": {"search": "PET-MAD relaxed 307 starts, of which 243 kept this phase, and r²SCAN+rVV10 refined 18.", "not_found": "In r²SCAN+rVV10 it relaxed to a structure nearer to the polar phase. It ended 0.12 Å rms from the pure polar phase, with 0 atoms over 0.7 Å from its sites, and 9% of the way to the tetragonal phase. That end lies at +13.4 meV per formula unit from the polar phase."}}, "r²SCAN+rVV10_structure_of_the_polar_phase": {"cell_A": [[10.581, 0.0, 0.0], [0.0, 10.182, 0.0], [0.0, 0.0, 10.257]], "fractional_positions": {"Gd": "0.0139 0.0111 0.0091; 0.2358 0.5073 0.2442; 0.5140 0.5141 0.5093; 0.4955 0.7451 0.7569", "Hf": "0.0144 0.0056 0.5010; 0.9808 0.2447 0.7489; 0.0183 0.5078 0.5001; 0.9832 0.7398 0.2501; 0.2588 0.2358 0.5044; 0.2636 0.7379 0.4916; 0.4870 0.2325 0.2368; 0.4840 0.2410 0.7507; 0.5145 0.5038 0.0028; 0.4825 0.7455 0.2505; 0.7336 0.0122 0.7417; 0.7632 0.2356 0.9910; 0.7677 0.2433 0.4969; 0.7579 0.7328 0.0020", "Zr": "0.9924 0.2395 0.2561; 0.0136 0.5090 0.9964; 0.9882 0.7365 0.7390; 0.2369 0.0050 0.2560; 0.2258 0.0218 0.7561; 0.2680 0.2427 0.0009; 0.2360 0.5118 0.7485; 0.2656 0.7397 0.0007; 0.5186 0.0054 0.9980; 0.5173 0.0138 0.4965; 0.7369 0.0096 0.2497; 0.7269 0.5205 0.2574; 0.7376 0.5038 0.7552; 0.7676 0.7448 0.5013", "O": "0.1415 0.1451 0.1334; 0.1156 0.1429 0.3812; 0.1281 0.1494 0.6258; 0.1204 0.1541 0.8714; 0.0517 0.4046 0.1718; 0.1832 0.4056 0.4420; 0.0667 0.4119 0.6829; 0.1834 0.4118 0.9356; 0.1199 0.6551 0.1178; 0.1125 0.6487 0.3786; 0.1321 0.6483 0.6217; 0.1143 0.6426 0.8691; 0.0695 0.9099 0.2020; 0.1859 0.9149 0.4420; 0.0657 0.9126 0.6805; 0.1855 0.9027 0.9178; 0.3885 0.0963 0.1225; 0.3663 0.1158 0.3731; 0.3795 0.1089 0.6233; 0.3678 0.1065 0.8732; 0.3270 0.3281 0.1729; 0.3241 0.3453 0.6707; 0.4352 0.3376 0.9286; 0.3923 0.6136 0.1214; 0.3686 0.6202 0.3733; 0.3668 0.6197 0.6281; 0.3628 0.6002 0.8813; 0.3145 0.8377 0.1855; 0.4312 0.8487 0.4300; 0.4297 0.8438 0.9441; 0.6347 0.1464 0.1207; 0.6165 0.1478 0.3702; 0.6334 0.1570 0.6211; 0.6182 0.1420 0.8715; 0.5667 0.4098 0.1825; 0.6867 0.4048 0.4217; 0.5701 0.4094 0.7010; 0.6857 0.4059 0.9398; 0.6311 0.6488 0.1294; 0.6237 0.6572 0.3731; 0.6496 0.6412 0.6303; 0.6217 0.6323 0.8879; 0.5718 0.9112 0.1801; 0.6866 0.9149 0.4284; 0.5696 0.9274 0.6712; 0.6856 0.9011 0.9190; 0.8769 0.1271 0.1311; 0.8674 0.1074 0.3767; 0.8834 0.1070 0.6232; 0.8611 0.1093 0.8686; 0.9337 0.3435 0.4262; 0.8197 0.3417 0.6734; 0.9277 0.3419 0.9241; 0.8756 0.6055 0.1248; 0.8680 0.6082 0.3755; 0.8896 0.6055 0.6228; 0.8667 0.6109 0.8745; 0.8256 0.8498 0.1649; 0.9327 0.8423 0.4289; 0.8207 0.8441 0.6796", "F": "0.4282 0.3362 0.4165; 0.3118 0.8535 0.6734; 0.8105 0.3474 0.1786; 0.9311 0.8292 0.9242"}}, "run_times": ["one phase's search with PET-MAD, and its r²SCAN+rVV10 relaxations in our DFT code, 20 runs (96 atoms): 902 to 5,825 s each on 8 vCPUs (AMD EPYC, Intel Xeon).", "tighter r²SCAN+rVV10 relaxations of the phases in our DFT code, 12 runs (96 atoms): 53 to 400 s each on 8 vCPUs (AMD EPYC, Intel Xeon).", "r²SCAN+rVV10 single points in our DFT code, with a search for lower electronic states and Bader charges (96 atoms): 2,637 s on 8 vCPUs (Intel Xeon).", "the phases, bands and saddle relaxed again in r²SCAN, in our DFT code, with steps from PET-MAD (96 atoms): 4,616 s on 8 vCPUs (Intel Xeon).", "tighter r²SCAN relaxations of the phases in our DFT code (96 atoms): 451 s on 8 vCPUs (Intel Xeon).", "r²SCAN single points in our DFT code, with a search for lower electronic states (96 atoms): 1,713 s on 8 vCPUs (Intel Xeon).", "the phases, bands and saddle relaxed again in PBEsol, in our DFT code, with steps from PET-MAD (96 atoms): 1,973 s on 8 vCPUs (Intel Xeon).", "tighter PBEsol relaxations of the phases in our DFT code (96 atoms): 704 s on 8 vCPUs (Intel Xeon).", "PBEsol single points in our DFT code, with a search for lower electronic states (96 atoms): 544 s on 8 vCPUs (Intel Xeon).", "the phases, bands and saddle relaxed again in LDA, in our DFT code, with steps from PET-MAD (96 atoms): 2,770 s on 8 vCPUs (Intel Xeon).", "tighter LDA relaxations of the phases in our DFT code (96 atoms): 445 s on 8 vCPUs (Intel Xeon).", "LDA single points in our DFT code, with a search for lower electronic states (96 atoms): 966 s on 8 vCPUs (Intel Xeon).", "HSE06 single points in our DFT code, with a search for lower electronic states (96 atoms): 73 s on one H100.", "r²SCAN+rVV10 single points in our DFT code, with a search for lower electronic states, 2 runs (96 atoms): 159 to 362 s each on 8 vCPUs (AMD EPYC, Intel Xeon)."]}